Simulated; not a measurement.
{"formula": "HfNbNi14", "space_group": "P4/mmm", "property": "magnetic ground state among collinear orders", "method": {"name": "r²SCAN", "program": "dft", "known_error": "On metals of V to Ni other than oxides and halides in our tests, it told rightly whether a magnet has a net moment or is an antiferromagnet in 82 of 96, made strong magnets' net moments 14% too large on average, and gave moments to 13 of 22 that have no magnetic order. Its competing phases and elements may have used any of our builds. Put on one zero, their energies agreed within 0.13 meV per atom in nine of ten, but about one magnetic run in fifty ended in another state."}, "notes": ["The moments are spins alone, and a site's is that within a sphere whose radius is about 0.4 of its atom's shortest bond.", "A label such as Ni1 counts that element's sites, in the structure's order.", "The values with spin–orbit coupling rest on a further run, with no atom moved and the spins started along c. All the others leave it out.", "Moments that are too large can reverse the polarisation's sign, as they do in iron.", "In our tests r²SCAN made most magnetic metals' net moments too large, a few by over half. A weak moment can be several times too large, and even a large one may not be real."], "caution": "Some of these results are doubtful; see the notes after them.", "values": {"magnetic_order": "ferromagnetic", "kind_of_order_is_decided_in_this_method": true, "net_moment_μB_per_formula_unit": 5.58, "magnetisation_T": 0.35, "site_moments_μB": {"Hf": -0.06, "Nb": -0.1, "Ni1": 0.96, "Ni2": 1.0, "Ni3": [0.79, 0.69], "Ni5": 0.38}, "spin_polarisation_at_fermi_level_percent": -78, "with_spin_orbit": {"sizes_of_spin_moments_μB": {"Ni": {"from": 0.01, "to": 0.99}}, "net_spin_moment_μB_per_formula_unit": 5.51}, "without_it_on_the_same_k_points": {"sizes_of_spin_moments_μB": {"Ni": {"from": 0.01, "to": 1.0}}, "net_spin_moment_μB_per_formula_unit": 5.52}, "list_of_orders": [{"order": "parallel spins with another filling of the orbitals", "energy_meV_per_magnetic_atom": -12.1}, {"order": "parallel spins", "energy_meV_per_magnetic_atom": 0}, {"order": "spins opposed in none of the Ni2–Ni5 pairs at 2.45 Å and all of the Ni5–Ni5 pairs at 3.73 Å", "energy_meV_per_magnetic_atom": 3.7}, {"order": "spins opposed in all of the Ni2–Ni5 pairs at 2.45 Å and all of the Ni5–Ni5 pairs at 3.73 Å (0.3 to 1.0 μB on Ni)", "energy_meV_per_magnetic_atom": 64}]}, "structure": {"cell": {"a": 5.087, "c": 7.09}, "sites": [["Hf", "1a", 0, 0, 0], ["Nb", "1c", 0.5, 0.5, 0], ["Ni", "1b", 0, 0, 0.5], ["Ni", "1d", 0.5, 0.5, 0.5], ["Ni", "2e", 0, 0.5, 0.5], ["Ni", "2f", 0, 0.5, 0], ["Ni", "8r", 0.2525, 0.2525, 0.2628]], "relaxed_in": "r²SCAN", "starting_structure": "a calculated one from the Alexandria database"}, "ground_state": {"method": "r²SCAN", "program": "dft", "energy_above_hull_meV_per_atom": 50}, "notes_on_the_results": {"notes": ["By their coarse meshes of k-points, the list's energies can be several meV off.", "The polarisation is averaged over about 0.1 eV, and is negative since it favours the minority spin.", "This is the lowest state found from 19 collinear starts. The list's distances and energies, per magnetic atom, are from rougher runs with fewer k-points, on the structure to which parallel spins first relaxed. The lowest of them is this state. The list leaves out further states, from +65 up. The atoms that count as magnetic here are 2/7 of the Ni.", "Parallel spins gain 15.4 meV per magnetic atom by a distortion that changes the crystal's symmetry, to which an opposed start led. No other order was obtained there, so none is compared with it.", "A distortion to a lower symmetry shifts atoms by up to 0.01 Å, which is averaged out in the structure that is given."]}}